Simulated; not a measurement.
{"formula": "Mn3VS6", "space_group": "R3", "property": "orbital make-up of the electronic states", "method": {"name": "r²SCAN, with Löwdin's projections of the states", "program": "our DFT code", "known_error": "In our tests on 61 crystals, our DFT code and VASP agreed within 0.05 eV on a centre and 1 point on a share nine times in ten, but another choice of orbitals often changes a share by 10 to 60% of itself, and typically moves a centre by 0.1 eV, or by 0.3 for an early metal's d and 0.7 for a metal's p."}, "notes": ["Our DFT code projects the states on free atoms' orbitals, made orthogonal by Löwdin's method, and our own script averages over energy, so counts and shares are approximate.", "A shell's centre is the mean energy of the middle 80% of its filled states, over all its element's atoms, and its marks are the means around their 10% and 90% points. Its count includes its share of the bonds, so a formally empty shell has one too.", "Energies are from the Fermi level, and states are counted down to −12 eV, or −17 for V 3d and S 3p. A shell may have gaps between its marks, so its centre is a mean and needn't be a level. Weight in a distant band can pull a mark far out, and the centre too.", "Densities of states are of both spins, and are converged to about 5%, except beside narrow peaks and in dips. Those at the Fermi level are averaged over about 0.1 eV, so beside a steep edge they take in its tail.", "The rest of the states lies in shells that aren't named, such as most elements' outer s, or in no orbital, as between the atoms. Most metals' empty p shells aren't projected on, so their neighbours' counts and shares take in part of that weight.", "The remaining notes are on the crystal's structure and ground state.", "Without a U, r²SCAN can turn an insulating sulfide or selenide with moments into a metal, as r²SCAN did GaV₄S₈ in our tests, though most such metals had no gap in HSE06 either.", "r²SCAN can give a metal moments that are too large, or that the real one lacks, and can choose the wrong order."], "caution": "The crystal's structure or ground state is in some doubt; see the notes after the results.", "values": {"filled_shells": {"Mn 3d": {"electrons_per_atom": 5.2, "centre_eV": -3.72, "lower_mark_eV": -5.3, "upper_mark_eV": -1.8}, "V 3d": {"electrons_per_atom": 3.7, "centre_eV": -2.14, "lower_mark_eV": -5.9, "upper_mark_eV": -0.3}, "S 3p": {"electrons_per_atom": 4.8, "centre_eV": -3.57, "lower_mark_eV": -5.8, "upper_mark_eV": -1.3}}, "states_at_the_fermi_level_per_eV_per_atom": 0.31, "mean_states_per_eV_per_atom_in_ranges_from_the_fermi_level": {"−1.5 to 0 eV": 0.43, "−0.3 to 0 eV": 0.38, "0 to 0.3 eV": 0.34, "0 to 1.5 eV": 0.52}, "shares_at_the_fermi_level_percent": {"S 3p": 47, "V 3d": 29, "Mn 3d": 18, "the rest": 5}, "states_at_the_fermi_level_per_eV_per_atom_of_its_element": {"Mn 3d": 0.19, "V 3d": 0.9, "S 3p": 0.24}}, "structure": {"cell": {"a": 6.116, "c": 16.507}, "sites": [["Mn", "3a", 0, 0, 0], ["Mn", "3a", 0, 0, 0.1922], ["Mn", "3a", 0, 0, 0.5003], ["V", "3a", 0, 0, 0.6945], ["S", "9b", -0.0019, 0.3107, 0.0941], ["S", "9b", 0.0249, 0.6648, 0.2621]], "relaxed_in": "r²SCAN", "starting_structure": "a calculated one from the Alexandria database"}, "ground_state": {"method": "r²SCAN", "program": "our DFT code", "energy_above_hull_meV_per_atom": 43, "magnetic_order": "ferromagnetic"}, "notes_on_the_results": {"notes": ["Within 1.5 eV of the Fermi level the density of states, per eV and atom and averaged over about 0.1 eV, is highest (0.84) at +1.00 eV. Within 1.5 eV of the Fermi level it is lowest (0.23) at +0.55 eV.", "The remaining notes are on the crystal's structure and ground state.", "The Mn and V ions lie on a symmetry axis and, by a rough count from the net moment, may have their d level partly filled, and no run started from a Jahn–Teller distortion that alternates from ion to ion. So r²SCAN could have missed a gap that needs such a distortion, or an order of the orbitals or charges."]}, "run_times": {"this_property": ["Our DFT code, r²SCAN single point with density of states (10 atoms, 7×7×7 k-mesh, 13×13×13 k-mesh for the density of states, spin-polarised): 86 s on 16 vCPUs (AMD EPYC)."]}}